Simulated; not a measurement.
{"formula": "Rb6ZnCoO5", "space_group": "Cm", "property": "Bader charges", "method": {"name": "r²SCAN+U (U = 2.3 eV on Co), with Bader's analysis of the density", "program": "our DFT code", "known_error": "In our tests on over 100 crystals, our DFT code's and VASP's mean charges of an element differed by 0.01 e in the median, and by about 0.3 e at most, in perchlorates, where our DFT code's match a calculation with all the electrons."}, "notes": ["A Bader charge is not an oxidation state: in a salt it's usually smaller, and in an alloy it also counts how the atoms share the space.", "Our own script averages the atoms' charges, and gives any maximum of the density on a bond between two like atoms of a non-metal or metalloid to those atoms.", "The remaining notes are on the crystal's structure and ground state.", "In our tests on oxides, the gap in r²SCAN with a U missed measured ones by 0.5 eV on average, and was about as often too wide as too narrow.", "r²SCAN+U can choose the wrong magnetic order, or give one to a crystal that really has none."], "caution": "The crystal's structure or ground state is in some doubt; see the notes after the results.", "values": {"mean_charges_e": {"Rb": 0.8, "Zn": 1.05, "Co": 1.01, "O": -1.37}, "mean_basin_volumes_Å3": {"Rb": 26.9, "Zn": 15.9, "Co": 17.9, "O": 18.9}}, "structure": {"cell": {"a": 7.105, "b": 11.893, "c": 6.874, "beta": 93.78}, "sites": [["Rb", "2a", 0, 0, 0], ["Rb", "2a", 0.2893, 0, 0.6365], ["Rb", "4b", 0.1398, 0.2895, 0.8273], ["Rb", "4b", 0.1435, 0.264, 0.3353], ["Zn", "2a", 0.8337, 0, 0.5229], ["Co", "2a", 0.4281, 0, 0.1487], ["O", "2a", 0.5909, 0, 0.3873], ["O", "4b", 0.3441, 0.136, 0.0573], ["O", "4b", 0.446, 0.3638, 0.6063]], "relaxed_in": "r²SCAN+U (U = 2.3 eV on Co)", "starting_structure": "a calculated one from the Open Quantum Materials Database"}, "ground_state": {"method": "r²SCAN+U", "program": "our DFT code", "energy_above_hull_meV_per_atom": 1, "magnetic_order": "ferromagnetic", "kind_of_order_is_decided_in_this_method": false}, "notes_on_the_results": {"notes": ["The remaining notes are on the crystal's structure and ground state.", "The magnetic order is undecided, since the lowest states are too close to rank with confidence.", "The gap depends on the order: in r²SCAN+U and on the same k-points, another state, with opposed spins and no net moment, has a gap that is 0.11 eV wider."]}, "run_times": {"this_property": ["Our DFT code, r²SCAN+U single point with Bader charges (13 atoms, 160 k-points, spin-polarised): 67 s on 16 vCPUs (Intel Xeon)."]}}